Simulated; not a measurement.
{"formula": "Li2(UO2)3(P2O7)2", "space_group": "P-1", "property": "refractive index and optical absorption", "method": {"name": "r²SCAN by independent particles, moved to HSE06's gap, without excitons, local fields, phonons or spin–orbit coupling", "program": "dft", "known_error": "In our tests on 54 crystals with direct gaps over 1.2 eV, it missed the refractive index measured below the gap by 3% on average, while Abbe numbers were about a quarter too high, and absorption near the edge was often only half the measured."}, "notes": ["The onsets share the error of HSE06's gap.", "Coordinates of k are in the reciprocal axes of the conventional cell.", "The remaining notes are on the crystal's structure and ground state.", "Where empty 5f levels set the gap, that in r²SCAN can be far narrower than a hybrid functional's, and we haven't tested it against measurement.", "With spin–orbit coupling a gap in r²SCAN is usually too narrow, so it needn't be nearer the real one than the gap without."], "caution": "Some of these results are doubtful; see the notes after them.", "values": {"refractive_index_at_long_wavelengths": 1.7, "electronic_permittivity": 2.88, "refractive_index_at_589_nm": 1.72, "refractive_index_at_589_nm_by_polarisation": {"at 20° from c": 1.67, "at 15° from b": 1.74, "at 46° from a": 1.76}, "birefringence_at_long_wavelengths": 0.094, "birefringence_at_589_nm": 0.091, "abbe_number": 41, "onset_of_direct_absorption_at_1_per_μm_eV": 4.74, "onset_above_band_gap_eV": 0.14, "onset_of_direct_absorption_at_10_per_μm_eV": 5.08, "direct_absorption_at_589_nm_per_μm": 0, "efficiency_of_an_ideal_solar_cell_0.5_μm_thick_by_direct_absorption_percent": 0.0}, "structure": {"cell": {"a": 5.339, "b": 6.741, "c": 12.587, "alpha": 95.19, "beta": 99.17, "gamma": 110.84}, "sites": [["Li", "2i", 0.3853, 0.4304, 0.1888], ["U", "1a", 0, 0, 0], ["U", "2i", 0.1165, 0.6549, 0.3689], ["P", "2i", 0.0087, 0.1692, 0.3567], ["P", "2i", 0.4792, 0.0776, 0.8142], ["O", "2i", 0.0145, 0.3112, 0.4598], ["O", "2i", 0.0623, 0.2754, 0.0468], ["O", "2i", 0.1125, 0.992, 0.3726], ["O", "2i", 0.1537, 0.3271, 0.2869], ["O", "2i", 0.2266, 0.4509, 0.7104], ["O", "2i", 0.2831, 0.1201, 0.8795], ["O", "2i", 0.3094, 0.9365, 0.6991], ["O", "2i", 0.3194, 0.7176, 0.2122], ["O", "2i", 0.3769, 0.0586, 0.1324], ["O", "2i", 0.4534, 0.7471, 0.445]], "relaxed_in": "r²SCAN", "starting_structure": "a calculated one from the Materials Project"}, "ground_state": {"method": "r²SCAN", "program": "dft", "energy_above_hull_meV_per_atom": 0, "magnetic_order": "none"}, "notes_on_the_results": {"notes": ["Every transition is moved up by 1.93 eV, which makes the least direct gap 4.62 eV, as in HSE06. The band gap in HSE06 is 4.60 eV, and without phonons nothing is absorbed between the two.", "The transition across r²SCAN's least direct gap, at the zone-boundary point k = (0.5, −0.5, 0), is forbidden or nearly so: its Kane energy 2|p|²/m is under 0.01 eV. No transition at that point up to 3.0 eV higher has a mean Kane energy of 1 eV.", "Some polarisation reaches 1 per μm at 4.67 eV, and at 4.84 eV all of them do, a spread of 0.17 eV. The first polarisation lies at 3° from b and the last at 40° from a, 87° apart.", "Up to 12 eV, the mean ε₂, smoothed, has peaks of 1.7 at 5.4 eV, 0.82 at 7.9 eV and 1.6 at 9.0 eV.", "With an empty 5f shell, the real absorption can begin far under HSE06's gap. UO₃'s begins about 1 eV under it (Wei et al., Chem. Sci. 16, 6744, 2025), and uranyl salts absorb from 2.5 eV (Skrodzki et al., Sci. Rep. 8, 11629, 2018), though our HSE06 gives UO₂F₂ a gap of 5.0 eV. If p, d or f levels of uranium form a band edge, spin–orbit coupling mixes them, which can brighten a weak or forbidden transition, though not one that parity forbids, and can shrink the spread between polarisations. r²SCAN misplaces the f levels of uranium, so the transitions from or to them are unreliable.", "Spin–orbit coupling, which is left out, narrows the least direct gap by 0.25 eV, and may move the onsets by as much.", "A uranyl group also absorbs light from about 2.5 eV (Skrodzki et al., 2018, Sci. Rep. 8, 11629), by an excitation within the group, which a band gap leaves out."]}, "run_times": {"this_property": ["HSE06 single point with band energies (29 atoms, 30 k-points, bands at 6 k-points): 3.7 min on 32 vCPUs (AMD EPYC).", "r²SCAN single point with independent-particle optics, 2 runs (29 atoms, 48 k-points): 29 s (1 k-point for the optics, 82 empty bands) and 6.0 min (124 empty bands) on 16 vCPUs (AMD EPYC).", "Together these used 3.7 vCPU-hours."]}}